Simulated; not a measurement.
{"formula": "TaW", "space_group": "C2/m", "property": "surface energy and work function", "of": {"face": "(0 0 1)", "terminations": ["Ta, with Ta at 1.07 Å and W at 2.09 Å beneath it as cut", "Ta, with W at 1.01 Å beneath it as cut"]}, "method": {"name": "r²SCAN on a slab", "program": "dft", "known_error": "In our r²SCAN tests, work functions were 0.2 eV too low on average and up to 0.7 (37 faces of 16 crystals), and five elements' mean surface energies within 21% of measurement; compounds' are untested."}, "notes": ["The surface stress is rough: in our test on one face of a metal, it went from 0.8 to 1.9 N/m with the mesh and the thickness.", "The cut breaks 30.4 Ta–Ta (2.84 to 3.21 Å) and 30.4 Ta–W (2.81 to 3.35 Å) bonds per nm², for the two new faces together.", "The slab's two sides differ, so its energy and stress are their means, and any pair of numbers is in the order of the terminations.", "The slab is bare and stoichiometric. A learned potential (PET-OMat) chose its cut and starting positions, from which r²SCAN relaxed it, with its middle held. A reconstruction may have been missed, and no other thickness was tried.", "The values leave out spin–orbit coupling."], "values": {"mean_surface_energy_J_per_m2": 3.28, "work_function_eV": [3.89, 3.76], "mean_tensile_surface_stress_averaged_over_directions_N_per_m": 3.5, "outer_atoms_move_out_from_slab_middle_A": [{"Ta": -0.19}, {"Ta": -0.13}]}, "structure": {"cell": {"a": 10.225, "b": 3.216, "c": 6.505, "beta": 109.19}, "sites": [["Ta", "2a", 0, 0, 0], ["Ta", "4i", 0.3321, 0, 0.1743], ["W", "2c", 0, 0, 0.5], ["W", "4i", 0.3345, 0, 0.6604]], "relaxed_in": "r²SCAN", "starting_structure": "a calculated one from the Alexandria database", "slab": {"atoms": 18, "thickness_A": 18.4, "surface_cell": {"a": 3.22, "b": 5.36, "gamma": 107.5}}}, "ground_state": {"method": "r²SCAN", "program": "dft", "energy_above_hull_meV_per_atom": 32, "magnetic_order": "none"}, "notes_on_the_results": {"notes": ["Another cut of this face gives 3.38 J/m².", "The remaining notes are on the crystal's structure and ground state.", "The crystal lies 32 meV per atom above another structure of this formula, one from OQMD in space group Imma."]}, "run_times": {"this_property": ["The learned potential PET-OMat, first guess at the structure, which DFT may not use (6 atoms): 9 s on 4 vCPUs (AMD EPYC).", "The learned potential PET-OMat, screening and relaxations of candidate slabs, 3 runs (at most 112 atoms): from 29 s (1 face) to 2.1 min (14 faces) on 16 vCPUs, summing to 3.1 min.", "r²SCAN relaxation in a fixed cell, 4 runs (cell with vacuum): from 22 s (18 atoms, 72 k-points, 7 steps) to 78 s (30 atoms, 36 k-points, 6 steps) on 16 vCPUs, summing to 3.2 min.", "r²SCAN single point, 8 runs: from 18 s (18 atoms, 153 k-points, cell with vacuum) to 60 s (36 atoms, 102 k-points, cell with vacuum) on 16 vCPUs (AMD EPYC), summing to 4.3 min.", "Together these used 2.8 vCPU-hours.", "These runs were for 4 cuts of its faces together."]}}